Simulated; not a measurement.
{"formula": "BaSrGeO4", "space_group": "P2_12_12_1", "property": "electric field gradients and quadrupole couplings", "method": {"name": "r²SCAN", "program": "dft", "known_error": "In our tests on 74 crystals, 83 quadrupole couplings of various elements lay typically 10% from the measured ones, and within 25% four times in five, though small ones can be far off."}, "notes": ["The gradients are for atoms at rest. Vzz is the tensor's principal value of largest size. A coupling is the size of eQVzz/h, for the isotope's tabulated quadrupole moment Q (Stone, IAEA, INDC(NDS)-0833, 2021). A site's number counts its element's sites in the structure's order.", "The remaining notes are on the crystal's structure and ground state.", "The gap in r²SCAN is typically 20 to 30% too narrow, by our tests."], "structure": {"cell": {"a": 5.917, "b": 7.406, "c": 10.024}, "sites": [["Ba", "4a", 0.0153, 0.0851, 0.419], ["Sr", "4a", 0.018, 0.2475, 0.7995], ["Ge", "4a", 0.0163, 0.5301, 0.4166], ["O", "4a", 0.0049, 0.4154, 0.5713], ["O", "4a", 0.0954, 0.7538, 0.4447], ["O", "4a", 0.2385, 0.4377, 0.3217], ["O", "4a", 0.2376, 0.9879, 0.169]], "relaxed_in": "r²SCAN", "starting_structure": "a guess, made by putting other elements into another crystal's structure, and relaxing or resizing it with learned potentials"}, "values": {"sites": {"Ba": {"Vzz_1e21_V_per_m2": -10.0, "asymmetry": 0.43, "isotope": "137Ba", "quadrupole_coupling_size_MHz": 57.0, "highest_NQR_line_MHz": 29.4}, "Sr": {"Vzz_1e21_V_per_m2": 4.24, "asymmetry": 0.56, "isotope": "87Sr", "quadrupole_coupling_size_MHz": 31.3, "highest_NQR_line_MHz": 5.08}, "Ge": {"Vzz_1e21_V_per_m2": -3.23, "asymmetry": 0.29, "isotope": "73Ge", "quadrupole_coupling_size_MHz": 15.3, "highest_NQR_line_MHz": 2.54}, "O1": {"Vzz_1e21_V_per_m2": 7.59, "asymmetry": 0.13, "Vzz_axis": "towards a neighbouring Ge", "isotope": "17O", "quadrupole_coupling_size_MHz": 4.7, "highest_NQR_line_MHz": 1.4}, "O2": {"Vzz_1e21_V_per_m2": 8.35, "asymmetry": 0.16, "Vzz_axis": "towards a neighbouring Ge", "isotope": "17O", "quadrupole_coupling_size_MHz": 5.17, "highest_NQR_line_MHz": 1.54}, "O3": {"Vzz_1e21_V_per_m2": 6.79, "asymmetry": 0.14, "Vzz_axis": "towards a neighbouring Ge", "isotope": "17O", "quadrupole_coupling_size_MHz": 4.2, "highest_NQR_line_MHz": 1.26}, "O4": {"Vzz_1e21_V_per_m2": 8.09, "asymmetry": 0.2, "Vzz_axis": "towards a neighbouring Ge", "isotope": "17O", "quadrupole_coupling_size_MHz": 5.01, "highest_NQR_line_MHz": 1.49}}}, "ground_state": {"method": "r²SCAN", "program": "dft", "energy_above_hull_meV_per_atom": 0, "magnetic_order": "none"}, "notes_on_the_results": {"notes": ["By Löwdin's projections, O1's p orbital along the axis of Vzz holds 1.55 electrons, and the two across it 1.74 each on average; O2's p orbital along the axis of Vzz holds 1.53 electrons, and the two across it 1.75 each on average; O4's p orbital along the axis of Vzz holds 1.54 electrons, and the two across it 1.74 each on average. These counts move charge from anions to cations, so they compare only between sites with like neighbours, and to about 0.03 electron. In our tests such counts followed large changes of a gradient, but not always those of about 10%."]}, "run_times": {"this_property": ["r²SCAN single point with electric field gradients (28 atoms, 90 k-points): 17 s on 16 vCPUs (AMD EPYC).", "r²SCAN single point (28 atoms, 90 k-points): 21 s on 16 vCPUs (AMD EPYC).", "Together these used 10 vCPU-minutes."]}}